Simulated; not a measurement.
{"formula": "Mn2NiPt8", "space_group": "C2/m", "property": "electric field gradients and quadrupole couplings", "method": {"name": "r²SCAN", "program": "our DFT code", "known_error": "These runs use our DFT code's usual PAW data, as the ground state did."}, "notes": ["The gradients are for atoms at rest. Vzz is the tensor's principal value of largest size. A coupling is the size of eQVzz/h, for the isotope's tabulated quadrupole moment Q (Stone, IAEA, INDC(NDS)-0833, 2021). A site's number counts its element's sites in the structure's order.", "Spin–orbit coupling is left out, which can move the gradients at and beside Pt. In our tests it moved some heavy elements' by next to nothing, and Bi's in Bi₂Se₃ by over half.", "The remaining notes are on the crystal's structure and ground state.", "r²SCAN can give a metal moments that are too large, or that the real one lacks, and can choose the wrong order."], "caution": "Some of these results are doubtful; see the notes after them.", "structure": {"cell": {"a": 14.005, "b": 3.91, "c": 6.165, "beta": 105.85}, "sites": [["Mn", "4i", 0.274, 0, 0.3579], ["Ni", "2a", 0, 0, 0], ["Pt", "4i", 0.0936, 0, 0.4465], ["Pt", "4i", 0.1801, 0, 0.9147], ["Pt", "4i", 0.3617, 0, 0.8109], ["Pt", "4i", 0.4534, 0, 0.2721]], "relaxed_in": "r²SCAN", "starting_structure": "a calculated one from the Alexandria database"}, "values": {"sites": {"Mn": {"Vzz_1e21_V_per_m2": -1.81, "asymmetry": 0.12, "isotope": "55Mn", "quadrupole_coupling_size_MHz": 14.4, "highest_NQR_line_MHz": 4.32}, "Ni": {"Vzz_1e21_V_per_m2": -3.43, "asymmetry": 0.53, "isotope": "61Ni", "quadrupole_coupling_size_MHz": 13.4, "highest_NQR_line_MHz": 7.03}, "Pt1": {"Vzz_1e21_V_per_m2": 3.92, "asymmetry": 0.0}, "Pt2": {"Vzz_1e21_V_per_m2": 3.59, "asymmetry": 0.05}, "Pt3": {"Vzz_1e21_V_per_m2": -4.31, "asymmetry": 0.6, "Vzz_axis": "at 47° to its shortest bond (to Pt)"}, "Pt4": {"Vzz_1e21_V_per_m2": -2.81, "asymmetry": 0.09}}}, "ground_state": {"method": "r²SCAN", "program": "our DFT code", "energy_above_hull_meV_per_atom": 78, "magnetic_order": "ferrimagnetic"}, "notes_on_the_results": {"notes": ["By Löwdin's projections in our DFT code, Pt1's d orbitals hold 9.04 electrons, and dxy + dx²−y² − (dxz + dyz)/2 − dz² is −0.07, with z along the axis of Vzz; Pt2's d orbitals hold 9.02 electrons, and dxy + dx²−y² − (dxz + dyz)/2 − dz² is −0.06, with z along the axis of Vzz; Pt3's d orbitals hold 9.03 electrons, and dxy + dx²−y² − (dxz + dyz)/2 − dz² is +0.07, with z along the axis of Vzz. These counts move charge from anions to cations, so they compare only between sites with like neighbours, and to about 0.03 electron. A positive imbalance makes Vzz more positive, but uneven p orbitals, which aren't counted, often outweigh it.", "The gradient at Pt1, Pt2, Pt3 and Pt4 is what is left of large parts that cancel.", "The gradient at Ni is less sure than the known error says. In our repeats of gradients over 0.3 × 10²¹ V/m² that passed our other checks, our DFT code's and VASP's sizes differed by over a quarter at 17 of 48 sites of Ni, against 4% of the sites of most other elements.", "At Mn and Ni, a coarser mesh of k-points may change the gradient by up to a quarter, or by 0.04 × 10²¹ V/m² where it is small.", "We haven't compared a gradient at Pt1, Pt2, Pt3 and Pt4 with measurement, so the known error doesn't cover it.", "The gradients are those of the magnetic state, whose order, uneven filling of the orbitals or slight distortion can give a site a gradient or an asymmetry that the structure's symmetry forbids. Where it makes a site's atoms differ, the largest is given. Vzz runs from +2.91 to +3.92 at Pt1, from +2.90 to +3.59 at Pt2, from −4.31 to −3.61 at Pt3, from −2.81 to −2.64 at Pt4 and from −1.81 to −1.74 at Mn. An NQR line leaves out the hyperfine field of that order, which would split it.", "The remaining notes are on the crystal's structure and ground state.", "In its magnetic order, a distortion shifts atoms by up to 0.02 Å, which is averaged out in the structure that is given."]}, "run_times": {"this_property": ["Our DFT code, r²SCAN single point with electric field gradients (11 atoms, 1,280 k-points, spin-polarised): 3.6 min on 16 vCPUs (Intel Xeon).", "Our DFT code, r²SCAN single point with electric field gradients on a coarser k-mesh as a check (11 atoms, 600 k-points, spin-polarised): 96 s on 16 vCPUs (Intel Xeon).", "Our DFT code, r²SCAN single point, with its SCF unconverged (11 atoms, 600 k-points, spin-polarised): 5.6 min on 16 vCPUs (AMD EPYC).", "Our DFT code, r²SCAN single point (11 atoms, 600 k-points, spin-polarised): 3.5 min on 32 vCPUs (AMD EPYC).", "Together these used 4.7 vCPU-hours."]}}